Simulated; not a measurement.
{"formula": "Ti10NiSb5", "space_group": "I422", "property": "Bader charges", "method": {"name": "r²SCAN, with Bader's analysis of the density", "program": "our DFT code", "known_error": "In our tests on over 100 crystals, our DFT code's and VASP's mean charges of an element differed by 0.01 e in the median, and by about 0.3 e at most, in perchlorates, where our DFT code's match a calculation with all the electrons."}, "notes": ["Sites are numbered by element in the order of the structure's list, and are given only where an element's atoms differ by 0.05 e or more.", "A Bader charge is not an oxidation state: in a salt it's usually smaller, and in an alloy it also counts how the atoms share the space.", "Our own script averages the atoms' charges, and gives any maximum of the density on a bond between two like atoms of a non-metal or metalloid to those atoms.", "Electrons between the atoms, as in an electride, count as an atom's unless the density has a maximum there.", "The values leave out spin–orbit coupling."], "structure": {"cell": {"a": 10.461, "c": 5.193}, "sites": [["Ti", "4c", 0, 0.5, 0], ["Ti", "16k", 0.0755, 0.2193, 0.2415], ["Ni", "2a", 0, 0, 0], ["Sb", "2b", 0, 0, 0.5], ["Sb", "8j", 0.1635, 0.6635, 0.25]], "relaxed_in": "r²SCAN", "starting_structure": "a calculated one, made by putting other elements into a structure from the Materials Project or the Crystallography Open Database and relaxing it with the learned potential PET-OMat"}, "values": {"mean_charges_e": {"Ti": 0.98, "Ni": -1.46, "Sb": -1.67}, "charges_of_unlike_sites_e": {"Ti1": 0.82, "Ti2": 1.02, "Sb1": -1.46, "Sb2": -1.72}, "mean_basin_volumes_Å3": {"Ti": 12.6, "Ni": 18.7, "Sb": 27.8}}, "ground_state": {"method": "r²SCAN", "program": "our DFT code", "energy_above_hull_meV_per_atom": 0, "magnetic_order": "none"}, "run_times": {"this_property": ["Our DFT code, r²SCAN single point with Bader charges (16 atoms, 320 k-points): 76 s on 4 vCPUs (AMD EPYC)."]}}